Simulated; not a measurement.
{"property": "core-level binding energies and their shifts (XPS)", "surface": "bare Cu(111)", "species": "Ge2H6 (digermane), adsorbed whole. 2 of its Ge are each bonded to 3 Cu of the surface; 2 of its H are each bonded to 1 Cu of the surface.", "structure_from": "r²SCAN+rVV10 in our DFT code relaxed it, after a search with a learned potential. It's the lowest structure found in which the adsorbate stays whole, but the search also met a lower product of a reaction. In that functional it lies at -1.29 eV from the clean slab and the free adsorbate.", "series": ["Core levels after adsorption of Ge2H6 on the metals, nitrides and oxides that meet in selective deposition, changing the surface"], "slab": "The slab was cut from the bulk crystal, with 4 atomic layers. The lowest 2 are held at the bulk's places. Here its cell has 64 Cu, 2 Ge and 6 H in all, on 0.88 nm², which makes 1.14 of the added species per nm².", "definition": "A binding energy is the energy that takes one electron out of that atom's core shell, with the other electrons relaxed and the nuclei held, as in the main line of an X-ray photoelectron spectrum (XPS). It counts from the Fermi level. For a shift from a gas, the clean face's work function is added. A shift is this line less the other, so that a positive one is a higher binding energy. Its initial-state part is the change in the depth of the shell's Kohn–Sham level without a hole, and its final-state part is the rest, which is negative where the hole is better screened. Satellites, multiplets and vibrations are left out.", "method": "Plane-wave PAW DFT in VASP 6.6.1, in r²SCAN, RPBE and PBEsol, all on that one structure, with a cutoff of 450 eV, real-space projectors, Gaussian smearing of 0.15 eV, a shifted 4×4 mesh, and the Coulomb kernel cut off across the vacuum. The PAW files are Cu, Ge_d and H. Each energy is the difference of two self-consistent total energies, with and without the hole (ΔSCF). The hole is spherical and has no spin, and the rest of the core is frozen. The runs have no spin. The electron goes to the Fermi level. Our own classical correction, for a charge and its mirror image with the calculated dipole, takes out the repulsion of the hole's periodic images. Ge's 3d shell is in the valence, so a hole in its 3p shell stands in for one in 3d. Charges are Bader's, from critic2, and count the hole's own. They're only a rough guide to a shift, since a hole makes its atom's basin swell, and the border between two atoms of one element moves easily. So a species' gain of Bader electrons overstates what the hole draws from the slab, most of all where its atom is bonded to the surface. A bond here is a distance within about 0.4 Å of the sum of two covalent radii.", "scale": "The calculation gives only differences, so each functional is made to match one measured line of each element, which no shift depends on: Ge 3d5/2 at 36.85 eV in GeH4 gas (our estimate from the unresolved doublet's 36.9 eV in Perry and Jolly, 1973, on a later calibration); Cu 2p3/2 at 932.7 eV from the Fermi level in copper (as given by the X-Ray Data Booklet).", "known_errors": "Our lab check was on faces of metals, clean and with atoms or small molecules. r²SCAN missed 19 measured shifts of the substrate's own top atoms by 0.07 eV on average, or 20% of their mean size (RPBE by 0.06 eV and PBEsol by 0.06 eV), and by 0.1 at most, and had the right sign in 15 of the 15 of 0.2 eV or more. It missed 34 binding energies by 0.20 eV on average, or 0.05% (RPBE by 0.26 eV and PBEsol by 0.27 eV), and by 0.7 at most. In a change of those from one species or surface to another it missed by 0.29 eV, or 23% of the changes' mean size. That met our own marks. It had no case like this one, with such a species on this sort of substrate, so these values' errors may be larger. On the molecules by which we chose the PAW files, r²SCAN's shifts differed on average from those of all-electron PySCF, whose whole core relaxes, by 0.04 eV for Ge (1%; 5 molecules; 0.10 eV in the final-state part alone) and 0.09 eV for Cu (16%; 3 molecules; 0.10 eV in the final-state part alone). In tests on Al, Cu or Ru, a line moved by 0.02 eV on average and 0.07 at most with the holes twice as far apart, at the same coverage (6 holes, in PBEsol); by 0.01 eV on average and 0.02 at most with a finer k-mesh (6 holes, in PBEsol); by 0.04 eV on average and 0.14 at most with a cutoff of 600 eV and exact projectors (6 holes, in r²SCAN). At the top of a tall species the holes' distance moved one by 0.11 eV. No thicker slab of a metal was tested. No shift of a surface species from a free molecule was checked against measurements, and such a one also has the error of the face's vacuum level. The lines are for this coverage, and include the field of the species in the other cells. In three PBEsol tests outside metals, a quarter of the coverage moved a line by 0.14 to 0.37 eV, or 14 to 27% of the species' change to the vacuum level. A line also depends on its structure: bonds 0.02 Å shorter moved one molecule's Hf 4f by 0.22 eV.", "doubts_on_the_structure": ["It counts as whole, but has 1 Ge–Ge bond stretched by over 18%, and so has gone part of the way to a reaction."], "substrate": {"about": "Its own lines are of a hole in a supercell of 64 atoms of the bulk crystal, at the slab's calculated lattice. The scales' crystals have lattices of their own, so even a pure metal's line can differ a little from the one that sets its scale.", "binding_energy_eV": {"Cu 2p3/2": {"r²SCAN": 932.8, "RPBE": 932.81, "PBEsol": 932.81}}, "clean_face's_work_function_eV": {"r²SCAN": 4.85, "RPBE": 4.61, "PBEsol": 4.92}, "work_function_with_the_species_in_r²SCAN_eV": 4.5}, "lines": [{"line": "Ge 3d5/2", "atom": "Ge1", "which_is": "Ge in Ge2H6, bonded to 3 H, and to 3 Cu of the surface", "atoms_like_it_with_itself": 2, "bond_lengths_ang": {"H": [1.53, 1.54, 1.71], "surface Cu": [2.39, 2.43, 2.86]}, "height_over_the_clean_face's_outermost_heavy_atom_ang": 2.1, "binding_energy_eV": {"r²SCAN": 29.42, "RPBE": 29.52, "PBEsol": 29.47}, "shifts": [{"from": "free Ge2H6's Ge bonded to 3 H and Ge", "eV": {"r²SCAN": -2.09, "RPBE": -2.24, "PBEsol": -1.99}, "initial-state_part_in_r²SCAN_eV": 0.87, "final-state_part_in_r²SCAN_eV": -2.96}], "in_r²SCAN": {"bader_charge_without_and_with_the_hole_e": [0.78, 0.64], "species'_gain_of_bader_electrons_with_the_hole": 0.9, "correction_for_the_hole's_images_already_included_eV": -0.01}}, {"line": "Cu 2p3/2", "atom": "Cu2", "which_is": "surface Cu bonded to H and 9 Cu, and to Ge of the species", "atoms_like_it_with_itself": 2, "bond_lengths_ang": {"H": [1.68], "Cu": "2.46 to 2.59", "species Ge": [2.39]}, "height_over_the_clean_face's_outermost_heavy_atom_ang": 0.1, "binding_energy_eV": {"r²SCAN": 933.17, "RPBE": 933.17, "PBEsol": 933.19}, "shifts": [{"from": "the substrate's own line", "eV": {"r²SCAN": 0.36, "RPBE": 0.36, "PBEsol": 0.37}, "initial-state_part_in_r²SCAN_eV": 0.49, "final-state_part_in_r²SCAN_eV": -0.13}], "in_r²SCAN": {"bader_charge_without_and_with_the_hole_e": [0.03, 0.54], "correction_for_the_hole's_images_already_included_eV": 0.0}}, {"line": "Cu 2p3/2", "atom": "Cu3", "which_is": "surface Cu bonded to 9 Cu, and to 2 Ge of the species", "atoms_like_it_with_itself": 1, "bond_lengths_ang": {"Cu": "2.54 to 2.66", "species Ge": [2.43, 2.44]}, "height_over_the_clean_face's_outermost_heavy_atom_ang": 0.2, "binding_energy_eV": {"r²SCAN": 933.17, "RPBE": 933.18, "PBEsol": 933.18}, "shifts": [{"from": "the substrate's own line", "eV": {"r²SCAN": 0.37, "RPBE": 0.37, "PBEsol": 0.37}, "initial-state_part_in_r²SCAN_eV": 0.56, "final-state_part_in_r²SCAN_eV": -0.19}], "in_r²SCAN": {"bader_charge_without_and_with_the_hole_e": [-0.04, 0.49], "correction_for_the_hole's_images_already_included_eV": 0.0}}, {"line": "Cu 2p3/2", "atom": "Cu4", "which_is": "surface Cu bonded to 9 Cu, and to Ge of the species", "atoms_like_it_with_itself": 2, "bond_lengths_ang": {"Cu": "2.48 to 2.57", "species Ge": [2.86]}, "height_over_the_clean_face's_outermost_heavy_atom_ang": 0.0, "binding_energy_eV": {"r²SCAN": 932.62, "RPBE": 932.63, "PBEsol": 932.62}, "shifts": [{"from": "the substrate's own line", "eV": {"r²SCAN": -0.18, "RPBE": -0.18, "PBEsol": -0.19}, "initial-state_part_in_r²SCAN_eV": -0.33, "final-state_part_in_r²SCAN_eV": 0.15}], "in_r²SCAN": {"bader_charge_without_and_with_the_hole_e": [0.0, 0.49], "correction_for_the_hole's_images_already_included_eV": 0.0}}], "agreement_of_the_functionals": {"shifts_whose_sign_they_agree_on": 4, "shifts_whose_sign_they_disagree_on": 0, "their_mean_span": "0.07 eV, or 9% of the shifts' mean size"}, "clean_face's_top_atoms'_binding_energies_in_r²SCAN_eV": ["Cu bonded to 9 Cu, 0.0 Å deep: 932.48", "Cu bonded to 12 Cu, 2.0 Å deep: 932.77"], "structure": {"about": "In Å, with z along the outward normal. The atoms with lines are numbered, and the rest of the species and the slab's nearest atoms follow.", "cell_ang": [[10.07, 0.0, 0.0], [-5.035, 8.721, 0.0], [0.0, 0.0, 20.0]], "atoms": ["Ge1 0.00 0.00 0.00", "Cu2 -1.13 0.32 -2.08", "Cu3 1.45 0.32 -1.93", "Cu4 0.20 -1.88 -2.15", "Ge 2.92 0.66 -0.01", "H 4.55 0.49 -0.50", "H 2.90 -0.45 1.06", "H 2.97 2.00 0.74", "H -0.04 -1.33 0.76", "H -1.63 0.17 -0.48", "H 0.03 1.12 1.05", "Cu 4.03 0.32 -2.09", "Cu -3.58 0.32 -2.16", "Cu 0.20 -3.32 -4.18", "Cu -1.05 -1.14 -4.17", "Cu 1.47 -1.13 -4.16", "Cu 1.45 -4.03 -2.14", "Cu -2.30 1.04 -4.17", "Cu -1.07 -4.04 -2.15", "Cu 2.72 -1.89 -2.16", "Cu -2.34 -1.90 -2.17", "Cu -2.34 2.54 -2.17", "Cu 0.21 1.02 -4.12", "Cu 2.70 2.53 -2.15", "Cu 0.18 2.53 -2.16", "Cu 2.71 1.02 -4.12", "Cu 0.21 -6.18 -2.17", "Cu -4.83 -1.90 -2.16", "Cu -3.57 -1.14 -4.17", "Cu -2.31 -3.33 -4.18", "Cu 2.72 -3.32 -4.18", "Cu -1.05 3.21 -4.18"]}, "run_times": ["the ground state of a slab in VASP, in PBEsol and then RPBE and then r²SCAN (72 atoms): 1,745 s on 16 vCPUs (AMD EPYC).", "a core hole of a slab in VASP, in PBEsol and then RPBE and then r²SCAN, 4 runs (72 atoms): 1,229 to 2,280 s each on 16 vCPUs (AMD EPYC, Intel Xeon)."]}